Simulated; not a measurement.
{"material": "amorphous Ti₇₅Nb₂₀Ge₅ oxide", "family": "optical oxide films and glasses", "design": {"base": "Ti", "second": "Ge", "second_percent": 5, "third": "Nb", "third_percent": 20, "fourth": null, "fourth_percent": 0}, "nominal_atomic_percent": {"Ge": 1.61, "Nb": 6.45, "O": 67.74, "Ti": 24.19}, "method": "One cell of this glass, which learned potentials quenched from the melt and DFT then relaxed. One cell's values scatter about the glass's. Springs kept the hot anions from pairing. So fast a quench leaves more disorder than a real glass has, and the composition may really crystallise or unmix. VASP then calculated the cells in r²SCAN+rVV10 at one k-point, without spin. A cell counts as relaxed if no force is over 0.15 eV/Å. A learned potential proposes how the ions follow a strain or a field, and directions in which it slides are pinned. That can leave one cell's modulus a fifth too high. The moduli are Voigt's averages, an upper bound. Neighbours are counted within 1.32 times the cation's usual distance to its three nearest anions, and their means are over the cations. The mean bond length averages each kind of bond's median. The formation energy is from the elements' crystals and molecules, whose runs had their own cutoff and k-meshes, with no correction. The electrons' responses are plain r²SCAN's. The spectrum is of independent electrons on a finer mesh, with the empty bands raised by HSE06's shift. Tauc's line is fitted where α is 30,000 to 200,000 per cm, and no gap is given where it ends well below the cells' lowest transitions. The index is at 633 nm, from ε∞ in a finite field, with that spectrum's dispersion.", "check_against_measurements": {"summary": "Against measurements on dense films and bulk glasses of oxides and oxynitrides, this method's mean error, and its root-mean-square error in a change, were: density 1% low and 5% (45 cases); Young's modulus 18% low and 21% (29 cases); index 1% high and 3% (34 cases); dielectric constant κ 3% low and 37% (76 cases); Tauc gap 13% low and 23% (31 cases, and 1 with no value). Over amorphous materials of all sorts, they were 1% high and 2% for 50 bond lengths, and 1% high and 13% for 53 coordination numbers. No formation energy or thermal conductivity was compared.", "properties": {"density": {"bar": "met", "least_change_taken_as_resolved": "12%"}, "Young's modulus": {"bar": "missed, with an error in a change of 21% (23% among films), against a bar of 11% and 64% for predicting no change", "least_change_taken_as_resolved": "26%"}, "refractive index": {"bar": "missed, with an error in a change of 4.1% among films, against a bar of 3.5% and 19% for predicting no change", "least_change_taken_as_resolved": "7%"}, "dielectric constant κ": {"bar": "missed, with an error in a change of 37% (45% among films), against a bar of 15% and 90% for predicting no change", "least_change_taken_as_resolved": "57%"}, "Tauc gap": {"bar": "missed, with an error in a change of 23%, against a bar of 9% and 39% for predicting no change", "least_change_taken_as_resolved": "26%"}, "mean bond length": {"bar": "missed, with an error in a change of 2.7% among films, against a bar of 2% and 22% for predicting no change", "least_change_taken_as_resolved": "4%"}, "mean coordination number": {"bar": "missed, with an error in a change of 13% (15% among films), against a bar of 10% and 69% for predicting no change", "least_change_taken_as_resolved": "17%"}}}, "atoms_in_the_cell": {"Ge": 2, "Nb": 6, "O": 67, "Ti": 24}, "density_g_per_cm3": 4.161, "youngs_modulus_gpa": 122.45, "mean_coordination": 5.719, "mean_bond_length_angstrom": 1.951, "formation_energy_ev_per_atom": -3.096, "static_dielectric_constant": 26.602, "refractive_index": 2.371, "tauc_gap_ev": 4.031, "bulk_modulus_gpa": 103.454, "shear_modulus_gpa": 46.998, "electronic_dielectric_constant": 5.287, "hse06_gap_between_levels_at_gamma_ev": 4.087, "failures": [], "structure_from_the_learned_potential": {"cubic_cell_side_angstrom": 10.511, "positions_angstrom": {"Ge": [[8.593, 9.438, 5.321], [10.067, 9.982, 0.814]], "Nb": [[6.567, 2.76, 7.182], [10.475, 8.408, 8.325], [0.208, 6.906, 0.877], [0.932, 7.615, 5.214], [4.817, 0.759, 2.394], [0.57, 3.257, 6.905]], "O": [[6.925, 8.166, 0.419], [9.538, 6.651, 4.945], [6.513, 6.816, 2.816], [1.171, 3.398, 2.701], [3.471, 9.413, 3.199], [10.351, 2.704, 0.561], [9.789, 5.522, 0.01], [3.145, 5.599, 9.231], [9.135, 0.418, 4.577], [0.678, 8.61, 3.681], [7.339, 5.824, 9.564], [4.489, 9.529, 6.956], [5.077, 8.455, 4.87], [1.618, 6.041, 4.506], [6.49, 1.493, 3.032], [9.582, 8.342, 10.239], [1.193, 7.179, 7.217], [9.122, 7.531, 1.93], [2.84, 1.129, 2.067], [0.087, 1.627, 7.651], [7.929, 4.87, 4.458], [7.012, 6.778, 6.29], [7.374, 2.402, 5.53], [8.499, 10.183, 1.57], [5.697, 3.922, 3.746], [8.351, 3.474, 10.036], [1.308, 9.667, 8.223], [2.39, 3.302, 6.978], [0.033, 2.839, 5.155], [9.816, 5.339, 2.476], [2.922, 0.788, 6.428], [8.969, 2.703, 2.872], [0.025, 3.722, 8.819], [3.436, 1.036, 9.156], [9.981, 8.797, 6.246], [5.938, 9.565, 2.574], [4.44, 7.766, 1.175], [8.095, 1.531, 8.231], [5.167, 2.097, 1.022], [5.093, 5.152, 0.519], [4.057, 6.251, 3.395], [4.326, 1.078, 4.388], [8.631, 9.283, 8.373], [6.221, 8.29, 8.497], [1.354, 0.582, 4.244], [7.726, 4.324, 7.507], [8.088, 8.436, 3.967], [7.153, 9.718, 6.269], [10.003, 4.925, 6.863], [1.096, 7.297, 9.628], [5.811, 3.114, 9.207], [0.349, 0.741, 2.01], [2.39, 8.766, 5.581], [5.706, 1.135, 7.653], [5.004, 3.406, 6.419], [0.934, 8.947, 1.261], [9.132, 6.793, 8.203], [2.946, 3.599, 4.53], [2.43, 3.292, 0.06], [10.209, 0.433, 9.9], [7.269, 4.339, 1.679], [4.452, 10.308, 0.641], [6.355, 10.483, 9.753], [3.679, 4.222, 2.15], [3.579, 8.592, 9.143], [1.826, 5.929, 1.403], [4.154, 6.858, 7.085]], "Ti": [[3.596, 2.479, 5.734], [8.362, 5.587, 6.057], [5.11, 1.357, 9.845], [1.697, 10.017, 2.844], [4.791, 7.867, 3.031], [7.255, 2.922, 3.76], [5.062, 8.789, 10.361], [3.049, 10.282, 7.985], [10.31, 1.558, 3.882], [2.363, 4.782, 3.348], [1.558, 2.318, 1.354], [5.55, 7.874, 6.616], [8.561, 6.412, 3.399], [7.741, 7.683, 9.338], [9.138, 4.973, 8.755], [2.79, 7.062, 8.34], [3.775, 9.901, 5.22], [9.676, 2.03, 9.258], [7.19, 10.42, 8.066], [9.205, 3.901, 1.408], [7.545, 8.793, 2.134], [6.607, 4.346, 10.351], [3.132, 4.892, 0.408], [5.397, 5.12, 2.506]]}}, "structure_relaxed_by_dft": {"cubic_cell_side_angstrom": 10.527, "positions_angstrom": {"Ge": [[8.596, 9.454, 5.324], [10.076, 10.001, 0.812]], "Nb": [[6.591, 2.765, 7.207], [10.47, 8.447, 8.332], [0.229, 6.929, 0.858], [0.927, 7.623, 5.233], [4.821, 0.74, 2.403], [0.574, 3.27, 6.92]], "O": [[6.926, 8.184, 0.418], [9.567, 6.653, 4.933], [6.524, 6.797, 2.806], [1.182, 3.387, 2.702], [3.48, 9.42, 3.207], [10.379, 2.699, 0.554], [9.815, 5.553, 10.525], [3.134, 5.662, 9.275], [9.156, 0.427, 4.597], [0.667, 8.633, 3.702], [7.358, 5.839, 9.591], [4.517, 9.559, 6.958], [5.092, 8.465, 4.868], [1.621, 6.05, 4.514], [6.504, 1.471, 3.045], [9.581, 8.377, 10.256], [1.192, 7.194, 7.226], [9.155, 7.528, 1.934], [2.83, 1.113, 2.067], [0.076, 1.635, 7.657], [7.933, 4.886, 4.475], [7.047, 6.819, 6.306], [7.388, 2.407, 5.547], [8.513, 10.193, 1.589], [5.705, 3.901, 3.738], [8.378, 3.48, 10.047], [1.315, 9.684, 8.212], [2.396, 3.309, 6.991], [0.05, 2.854, 5.164], [9.809, 5.298, 2.501], [2.936, 0.793, 6.432], [8.986, 2.694, 2.88], [0.019, 3.726, 8.828], [3.434, 1.047, 9.16], [9.982, 8.803, 6.26], [5.947, 9.569, 2.554], [4.429, 7.756, 1.175], [8.091, 1.527, 8.247], [5.154, 2.091, 1.045], [5.115, 5.141, 0.526], [4.068, 6.261, 3.418], [4.328, 1.068, 4.385], [8.631, 9.321, 8.395], [6.243, 8.325, 8.506], [1.365, 0.591, 4.246], [7.734, 4.349, 7.52], [8.095, 8.45, 3.969], [7.148, 9.724, 6.275], [10.019, 4.946, 6.879], [1.085, 7.344, 9.635], [5.843, 3.102, 9.236], [0.343, 0.73, 2.02], [2.395, 8.782, 5.59], [5.706, 1.139, 7.656], [5.023, 3.415, 6.439], [0.941, 8.965, 1.261], [9.149, 6.82, 8.221], [2.972, 3.606, 4.535], [2.464, 3.295, 0.068], [10.218, 0.422, 9.899], [7.296, 4.326, 1.668], [4.42, 10.317, 0.642], [6.334, 10.507, 9.777], [3.685, 4.26, 2.161], [3.588, 8.626, 9.146], [1.816, 5.932, 1.404], [4.174, 6.893, 7.098]], "Ti": [[3.615, 2.488, 5.751], [8.385, 5.606, 6.07], [5.101, 1.365, 9.869], [1.696, 10.024, 2.843], [4.777, 7.874, 3.037], [7.264, 2.901, 3.77], [5.056, 8.807, 10.393], [3.059, 10.3, 7.99], [10.34, 1.563, 3.898], [2.36, 4.785, 3.366], [1.57, 2.314, 1.347], [5.576, 7.908, 6.611], [8.586, 6.39, 3.396], [7.753, 7.709, 9.361], [9.157, 4.988, 8.77], [2.806, 7.102, 8.329], [3.783, 9.919, 5.231], [9.68, 2.033, 9.265], [7.161, 10.426, 8.075], [9.221, 3.876, 1.423], [7.567, 8.797, 2.145], [6.638, 4.349, 10.364], [3.158, 4.901, 0.411], [5.418, 5.125, 2.51]]}}, "run_times": ["melt and quench on the learned potential PET-MAD-S 1.6 (with VASP's single points, to correct its pressure), 6 runs (99 to 103 atoms): 7,793 to 11,191 s each on 4 vCPUs (AMD EPYC).", "r²SCAN+rVV10 relaxation in VASP, 6 runs (99 to 103 atoms): 956 to 9,910 s each on 16 vCPUs (AMD EPYC, Intel Xeon).", "r²SCAN response to a field in VASP, 4 runs (99 to 103 atoms): 1,921 to 3,018 s each on 16 vCPUs (AMD EPYC, Intel Xeon).", "r²SCAN+rVV10 force constants in VASP, 4 runs (99 to 103 atoms): 1,419 to 3,666 s each on 16 vCPUs (AMD EPYC, Intel Xeon).", "r²SCAN+rVV10 elastic constants in VASP, 5 runs (99 to 103 atoms): 1,343 to 3,790 s each on 16 vCPUs (AMD EPYC).", "HSE06 levels in VASP, 4 runs (99 to 103 atoms): 202 to 295 s each on 16 vCPUs (AMD EPYC, Intel Xeon).", "r²SCAN optical spectrum in VASP, 4 runs (99 to 103 atoms): 735 to 1,474 s each on 16 vCPUs (AMD EPYC, Intel Xeon).", "r²SCAN response to a field in VASP (again, by damped steps, as the Born charges had missed their sum rule) (102 atoms): 8,177 s on 16 vCPUs (AMD EPYC).", "r²SCAN+rVV10 elastic constants in VASP, with no result: 7,487 s on 16 vCPUs (AMD EPYC)."]}